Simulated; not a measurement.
{"formula": "Ca2AuAs", "space_group": "Fm-3m", "property": "spin–orbit splittings at the band edges", "method": {"name": "r²SCAN with spin–orbit coupling", "program": "dft", "known_error": "In our tests on 11 semiconductors with no atom heavier than tellurium, r²SCAN's split-off energies were typically 5% under the measured ones (in Carrier and Wei, arXiv:cond-mat/0403409), while its gaps are usually too narrow, and its spin splittings have had only one test against measurement (Sakano et al., arXiv:1205.3005)."}, "notes": ["The bands, and so the gap, were made self-consistent with spin–orbit coupling, with no atom moved.", "The crystal has an inversion, which with time reversal keeps every level twofold, so no band's spins are split.", "The remaining notes are on the crystal's structure and ground state.", "The ground state's two gaps alone don't show whether spin–orbit coupling has inverted the bands.", "With spin–orbit coupling a gap in r²SCAN is usually too narrow, unless the bands are inverted, so it needn't be nearer the real one than the gap without."], "caution": "Some of these results are doubtful; see the notes after them.", "structure": {"cell": {"a": 7.224}, "sites": [["Ca", "8c", 0.25, 0.25, 0.25], ["Au", "4a", 0, 0, 0], ["As", "4b", 0.5, 0.5, 0.5]], "relaxed_in": "r²SCAN", "starting_structure": "a calculated one from the Open Quantum Materials Database"}, "values": {"r²SCAN_gap_without_the_coupling_eV": 0.47, "r²SCAN_gap_with_the_coupling_eV": 0.21, "valence_top_at": "L", "conduction_bottom_at": "L", "valence_spin_splitting_meV": 0, "valence_spin_splitting_coefficient_α_eV_Å": 0, "conduction_spin_splitting_meV": 0, "conduction_spin_splitting_coefficient_α_eV_Å": 0}, "ground_state": {"method": "r²SCAN", "program": "dft", "energy_above_hull_meV_per_atom": 57, "magnetic_order": "none"}, "notes_on_the_results": {"notes": ["In so narrow a gap the coupling may have inverted the bands, which this calculation doesn't check.", "Without the coupling, neither edge is a threefold level that lies clear of the other bands, so no split-off energy is given.", "The remaining notes are on the crystal's structure and ground state.", "In r²SCAN, a gap as narrow as this crystal's is often half the real one, or less."]}, "run_times": {"this_property": ["r²SCAN+SOC single point with band energies (4 atoms, 5×5×5 k-mesh, with a search for the band edges over many further k-points): 9 s on 16 vCPUs (AMD EPYC)."]}}